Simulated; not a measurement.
{"formula": "Mg30NiCoO32", "space_group": "P4/mmm", "property": "Bader charges", "method": {"name": "r²SCAN+U (U = 2.4 eV on Ni and 2.3 eV on Co), with Bader's analysis of the density", "program": "our DFT code", "known_error": "In our tests on over 100 crystals, our DFT code's and VASP's mean charges of an element differed by 0.01 e in the median, and by about 0.3 e at most, in perchlorates, where our DFT code's match a calculation with all the electrons."}, "notes": ["Sites are numbered by element in the order of the structure's list, and are given only where an element's atoms differ by 0.05 e or more.", "A Bader charge is not an oxidation state: in a salt it's usually smaller, and in an alloy it also counts how the atoms share the space.", "Our own script averages the atoms' charges, and gives any maximum of the density on a bond between two like atoms of a non-metal or metalloid to those atoms.", "The remaining notes are on the crystal's structure and ground state.", "In our tests on oxides, the gap in r²SCAN with a U missed measured ones by 0.5 eV on average, and was about as often too wide as too narrow.", "r²SCAN+U can choose the wrong magnetic order, or give one to a crystal that really has none."], "caution": "The crystal's structure or ground state is in some doubt; see the notes after the results.", "values": {"mean_charges_e": {"Mg": 1.74, "Ni": 1.25, "Co": 1.32, "O": -1.72}, "charges_of_unlike_sites_e": {"O1": -1.67, "O2": -1.68, "O3": -1.74, "O4": -1.74, "O5": -1.66, "O6": -1.74, "O7": -1.68, "O8": -1.74}, "mean_basin_volumes_Å3": {"Mg": 4.4, "Ni": 8.7, "Co": 8.9, "O": 13.9}}, "structure": {"cell": {"a": 8.411, "c": 8.411}, "sites": [["Mg", "1a", 0, 0, 0], ["Mg", "1c", 0.5, 0.5, 0], ["Mg", "2e", 0, 0.5, 0.5], ["Mg", "2f", 0, 0.5, 0], ["Mg", "4j", 0.25, 0.25, 0], ["Mg", "4k", 0.2495, 0.2495, 0.5], ["Mg", "8s", 0.2495, 0, 0.2506], ["Mg", "8t", 0.25, 0.5, 0.2502], ["Ni", "1b", 0, 0, 0.5], ["Co", "1d", 0.5, 0.5, 0.5], ["O", "2g", 0, 0, 0.2488], ["O", "2h", 0.5, 0.5, 0.2471], ["O", "4i", 0, 0.5, 0.25], ["O", "4l", 0.2498, 0, 0], ["O", "4m", 0.251, 0, 0.5], ["O", "4n", 0.2498, 0.5, 0], ["O", "4o", 0.2469, 0.5, 0.5], ["O", "8r", 0.25, 0.25, 0.2504]], "relaxed_in": "r²SCAN+U (U = 2.4 eV on Ni and 2.3 eV on Co)", "starting_structure": "a calculated one from the Materials Project"}, "ground_state": {"method": "r²SCAN+U", "program": "our DFT code", "energy_above_hull_meV_per_atom": 1, "magnetic_order": "ferrimagnetic", "kind_of_order_is_decided_in_this_method": false}, "notes_on_the_results": {"notes": ["The remaining notes are on the crystal's structure and ground state.", "The magnetic order is undecided, since the lowest states are too close to rank with confidence."]}, "run_times": {"this_property": ["Our DFT code, r²SCAN+U single point with Bader charges (64 atoms, 96 k-points, spin-polarised): 2.8 min on 16 vCPUs (AMD EPYC)."]}}